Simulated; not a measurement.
{"material": "amorphous Al₀.₉Mg₀.₁O₀.₈₈N₀.₃₈ on GaN", "family": "amorphous insulators on GaN and silicon carbide", "design": {"channel": "GaN", "host": "Al", "guest": "Mg", "share": 0.1, "nitrogen": 0.3}, "what": "one periodic stack of amorphous Al₀.₉Mg₀.₁O₀.₈₈N₀.₃₈ and GaN(0001), with two interfaces", "formula": "Al55Ga120Mg6H18N145O60", "method": "Quenched from the melt with the learned potential PET-MAD, and partly relaxed in r²SCAN with the channel's inner planes held. The barriers use this stack's line-up, HSE06 edges for the channel, and dielectric-dependent PBE0 edges for the vibrating glass. The channel is two mirrored halves, whose backs are capped with hydrogen and face each other across a gap.", "check_against_measurements": {"summary": "Barriers for holes were compared with 18 photoemission values from three groups, mostly of simple oxides on GaN. A change of insulator within one group's values was 0.63 eV off, against 1.03 eV for predicting no change, but among the metal oxides alone it was hardly better than predicting no change. Barriers for electrons failed the same check (1.6 eV off, no better than no change), and oxynitrides, the interface's own dipole and the other properties are unchecked.", "properties": {"barrier for holes": {"bar": "missed, with an error in a change of 0.63 eV, where 0.5 was allowed and predicting no change gives 1.03", "least_change_taken_as_resolved": "0.65 eV"}}, "failed": {"barrier for electrons": "an error in a change of 1.63 eV, against a bar of 0.50 and 1.60 for predicting no change"}}, "known_limit": "Against 12 measured cases on GaN and SiC, ten of this method's conduction edges were within about 0.8 eV, as often high as low. MgO's was about 3 eV too low, and that of an oxide of Al and Ti 1.5 eV too high. So a change in the barrier for electrons between insulators was no better than predicting none.", "caveats": ["By our own rule, a cell is partly crystallised if its cations' strongest Bragg peak is over half a perfect crystal's. Glassy ones have 0.15 to 0.4 of it, and some lie between.", "The hybrid's gaps of these glasses can miss those of real films by about 2 eV either way. Silica's is 9.9 eV against a measured 8.9 (Afanas'ev and Stesmans, 2000), and MgO's barriers on GaN are 2.3 eV for holes and 0.1 for electrons, against a measured 1.2 and 2.8 (Supardan and colleagues, 2019)."], "against_photoemission": "This very pair wasn't compared. In the check's Al₂O₃ on GaN, the insulator's conduction edge over the channel's valence edge is 0.13 eV above the median of 3 series of measurements (whose values span 0.8 eV), and the barrier for holes is within 0.1 eV of the median of 2 series of measurements (whose values span 0.8 eV). Nitrogen moves the valence edge, and this design may miss by another amount.", "quench_ps": 13.8, "partly_crystallised": false, "strongest_bragg_peak_of_the_cations": 0.325, "barriers_ev": {"electrons": 2.122, "holes": 0.228}, "r2scan_gap_at_one_k_point_ev": 0.967, "largest_force_left_ev_angstrom": 0.09, "structure_from_learned_potential": {"lattice_angstrom": [[9.567, 5.524, 0.0], [-9.567, 5.524, 0.0], [0.0, 0.0, 46.171]], "sites_fractional": [["Ga", 0.9936, 0.5029, 0.6084], ["Ga", 0.1662, 0.8341, 0.6077], ["Ga", 0.9987, 0.0039, 0.6082], ["Ga", 0.1609, 0.3375, 0.6058], ["Ga", 0.3255, 0.6658, 0.607], ["Ga", 0.33, 0.1718, 0.6062], ["Ga", 0.4971, 0.5023, 0.6079], ["Ga", 0.6656, 0.8315, 0.6085], ["Ga", 0.4954, 0.0027, 0.6088], ["Ga", 0.6607, 0.3358, 0.6053], ["Ga", 0.8344, 0.6719, 0.6077], ["Ga", 0.8305, 0.1672, 0.6067], ["N", 0.1616, 0.6675, 0.5932], ["N", 0.331, 0.0031, 0.5945], ["N", 0.163, 0.1695, 0.5928], ["N", 0.332, 0.5031, 0.5931], ["N", 0.4977, 0.8352, 0.5961], ["N", 0.4957, 0.3366, 0.5927], ["N", 0.6657, 0.6672, 0.594], ["N", 0.8293, 0.999, 0.5937], ["N", 0.6616, 0.1667, 0.5939], ["N", 0.8282, 0.503, 0.5937], ["N", 0.0007, 0.837, 0.5943], ["N", 0.9936, 0.3362, 0.5928], ["Ga", 0.1658, 0.6665, 0.5512], ["Ga", 0.3332, 0.0003, 0.5516], ["Ga", 0.1659, 0.1668, 0.551], ["Ga", 0.3335, 0.5003, 0.5511], ["Ga", 0.5002, 0.8337, 0.5521], ["Ga", 0.4993, 0.334, 0.5507], ["Ga", 0.6666, 0.6665, 0.5515], ["Ga", 0.8331, 0.9997, 0.5515], ["Ga", 0.6661, 0.1663, 0.5513], ["Ga", 0.8335, 0.5008, 0.5513], ["Ga", 0.0003, 0.834, 0.5517], ["Ga", 0.9992, 0.3339, 0.551], ["N", 0.0, 0.5, 0.5376], ["N", 0.1667, 0.8333, 0.5376], ["N", 0.0, 0.0, 0.5376], ["N", 0.1667, 0.3333, 0.5376], ["N", 0.3333, 0.6667, 0.5376], ["N", 0.3333, 0.1667, 0.5376], ["N", 0.5, 0.5, 0.5376], ["N", 0.6667, 0.8333, 0.5376], ["N", 0.5, 0.0, 0.5376], ["N", 0.6667, 0.3333, 0.5376], ["N", 0.8333, 0.6667, 0.5376], ["N", 0.8333, 0.1667, 0.5376], ["Ga", 0.0, 0.5, 0.4952], ["Ga", 0.1667, 0.8333, 0.4952], ["Ga", 0.0, 0.0, 0.4952], ["Ga", 0.1667, 0.3333, 0.4952], ["Ga", 0.3333, 0.6667, 0.4952], ["Ga", 0.3333, 0.1667, 0.4952], ["Ga", 0.5, 0.5, 0.4952], ["Ga", 0.6667, 0.8333, 0.4952], ["Ga", 0.5, 0.0, 0.4952], ["Ga", 0.6667, 0.3333, 0.4952], ["Ga", 0.8333, 0.6667, 0.4952], ["Ga", 0.8333, 0.1667, 0.4952], ["N", 0.1667, 0.6667, 0.4813], ["N", 0.3333, 1.0, 0.4813], ["N", 0.1667, 0.1667, 0.4813], ["N", 0.3333, 0.5, 0.4813], ["N", 0.5, 0.8333, 0.4813], ["N", 0.5, 0.3333, 0.4813], ["N", 0.6667, 0.6667, 0.4813], ["N", 0.8333, 1.0, 0.4813], ["N", 0.6667, 0.1667, 0.4813], ["N", 0.8333, 0.5, 0.4813], ["N", 0.0, 0.8333, 0.4813], ["N", 1.0, 0.3333, 0.4813], ["Ga", 0.1667, 0.6667, 0.4389], ["Ga", 0.3333, 1.0, 0.4389], ["Ga", 0.1667, 0.1667, 0.4389], ["Ga", 0.3333, 0.5, 0.4389], ["Ga", 0.5, 0.8333, 0.4389], ["Ga", 0.5, 0.3333, 0.4389], ["Ga", 0.6667, 0.6667, 0.4389], ["Ga", 0.8333, 1.0, 0.4389], ["Ga", 0.6667, 0.1667, 0.4389], ["Ga", 0.8333, 0.5, 0.4389], ["Ga", 0.0, 0.8333, 0.4389], ["Ga", 1.0, 0.3333, 0.4389], ["N", 0.0, 0.5, 0.4251], ["N", 0.1667, 0.8333, 0.4251], ["N", 0.0, 0.0, 0.4251], ["N", 0.1667, 0.3333, 0.4251], ["N", 0.3333, 0.6667, 0.4251], ["N", 0.3333, 0.1667, 0.4251], ["N", 0.5, 0.5, 0.4251], ["N", 0.6667, 0.8333, 0.4251], ["N", 0.5, 0.0, 0.4251], ["N", 0.6667, 0.3333, 0.4251], ["N", 0.8333, 0.6667, 0.4251], ["N", 0.8333, 0.1667, 0.4251], ["Ga", 0.0, 0.5, 0.3827], ["Ga", 0.1667, 0.8333, 0.3827], ["Ga", 0.0, 0.0, 0.3827], ["Ga", 0.1667, 0.3333, 0.3827], ["Ga", 0.3333, 0.6667, 0.3827], ["Ga", 0.3333, 0.1667, 0.3827], ["Ga", 0.5, 0.5, 0.3827], ["Ga", 0.6667, 0.8333, 0.3827], ["Ga", 0.5, 0.0, 0.3827], ["Ga", 0.6667, 0.3333, 0.3827], ["Ga", 0.8333, 0.6667, 0.3827], ["Ga", 0.8333, 0.1667, 0.3827], ["N", 0.1667, 0.6667, 0.3688], ["N", 0.3333, 1.0, 0.3688], ["N", 0.1667, 0.1667, 0.3688], ["N", 0.3333, 0.5, 0.3688], ["N", 0.5, 0.8333, 0.3688], ["N", 0.5, 0.3333, 0.3688], ["N", 0.6667, 0.6667, 0.3688], ["N", 0.8333, 1.0, 0.3688], ["N", 0.6667, 0.1667, 0.3688], ["N", 0.8333, 0.5, 0.3688], ["N", 0.0, 0.8333, 0.3688], ["N", 1.0, 0.3333, 0.3688], ["H", 0.3333, 1.0, 0.3467], ["H", 0.1667, 0.1667, 0.3467], ["H", 0.3333, 0.5, 0.3467], ["H", 0.5, 0.8333, 0.3467], ["H", 0.6667, 0.6667, 0.3467], ["H", 0.6667, 0.1667, 0.3467], ["H", 0.8333, 0.5, 0.3467], ["H", 0.0, 0.8333, 0.3467], ["H", 1.0, 0.3333, 0.3467], ["Ga", 0.0053, 0.4933, 0.9994], ["Ga", 0.1687, 0.8318, 0.0019], ["Ga", 0.0012, 0.9955, 0.0026], ["Ga", 0.1749, 0.3257, 0.9989], ["Ga", 0.3326, 0.6559, 0.0021], ["Ga", 0.3443, 0.1682, 0.004], ["Ga", 0.512, 0.4965, 0.9976], ["Ga", 0.6635, 0.8302, 0.997], ["Ga", 0.4923, 0.9882, 0.9994], ["Ga", 0.6708, 0.3285, 0.9993], ["Ga", 0.8375, 0.6653, 0.0025], ["Ga", 0.8384, 0.1597, 0.9995], ["N", 0.1668, 0.6623, 0.0133], ["N", 0.3341, 0.9944, 0.0157], ["N", 0.1706, 0.1607, 0.0148], ["N", 0.3413, 0.4927, 0.0133], ["N", 0.4966, 0.8263, 0.0141], ["N", 0.512, 0.337, 0.0155], ["N", 0.6697, 0.6675, 0.0127], ["N", 0.8319, 0.9929, 0.014], ["N", 0.6657, 0.1576, 0.0114], ["N", 0.8394, 0.497, 0.0136], ["N", 0.002, 0.8301, 0.0152], ["N", 0.005, 0.3275, 0.0137], ["Ga", 0.1663, 0.6657, 0.0564], ["Ga", 0.3339, 0.9991, 0.0572], ["Ga", 0.167, 0.1666, 0.0568], ["Ga", 0.3348, 0.4983, 0.0559], ["Ga", 0.5002, 0.8329, 0.0562], ["Ga", 0.5026, 0.3354, 0.0569], ["Ga", 0.6659, 0.667, 0.0556], ["Ga", 0.8321, 0.9986, 0.0562], ["Ga", 0.6662, 0.1654, 0.0554], ["Ga", 0.8342, 0.4992, 0.0562], ["Ga", 0.0003, 0.8332, 0.0573], ["Ga", 0.0007, 0.3325, 0.0559], ["N", 0.0, 0.5, 0.0701], ["N", 0.1667, 0.8333, 0.0701], ["N", 0.0, 0.0, 0.0701], ["N", 0.1667, 0.3333, 0.0701], ["N", 0.3333, 0.6667, 0.0701], ["N", 0.3333, 0.1667, 0.0701], ["N", 0.5, 0.5, 0.0701], ["N", 0.6667, 0.8333, 0.0701], ["N", 0.5, 0.0, 0.0701], ["N", 0.6667, 0.3333, 0.0701], ["N", 0.8333, 0.6667, 0.0701], ["N", 0.8333, 0.1667, 0.0701], ["Ga", 0.0, 0.5, 0.1125], ["Ga", 0.1667, 0.8333, 0.1125], ["Ga", 0.0, 0.0, 0.1125], ["Ga", 0.1667, 0.3333, 0.1125], ["Ga", 0.3333, 0.6667, 0.1125], ["Ga", 0.3333, 0.1667, 0.1125], ["Ga", 0.5, 0.5, 0.1125], ["Ga", 0.6667, 0.8333, 0.1125], ["Ga", 0.5, 0.0, 0.1125], ["Ga", 0.6667, 0.3333, 0.1125], ["Ga", 0.8333, 0.6667, 0.1125], ["Ga", 0.8333, 0.1667, 0.1125], ["N", 0.1667, 0.6667, 0.1264], ["N", 0.3333, 1.0, 0.1264], ["N", 0.1667, 0.1667, 0.1264], ["N", 0.3333, 0.5, 0.1264], ["N", 0.5, 0.8333, 0.1264], ["N", 0.5, 0.3333, 0.1264], ["N", 0.6667, 0.6667, 0.1264], ["N", 0.8333, 1.0, 0.1264], ["N", 0.6667, 0.1667, 0.1264], ["N", 0.8333, 0.5, 0.1264], ["N", 0.0, 0.8333, 0.1264], ["N", 1.0, 0.3333, 0.1264], ["Ga", 0.1667, 0.6667, 0.1688], ["Ga", 0.3333, 1.0, 0.1688], ["Ga", 0.1667, 0.1667, 0.1688], ["Ga", 0.3333, 0.5, 0.1688], ["Ga", 0.5, 0.8333, 0.1688], ["Ga", 0.5, 0.3333, 0.1688], ["Ga", 0.6667, 0.6667, 0.1688], ["Ga", 0.8333, 1.0, 0.1688], ["Ga", 0.6667, 0.1667, 0.1688], ["Ga", 0.8333, 0.5, 0.1688], ["Ga", 0.0, 0.8333, 0.1688], ["Ga", 1.0, 0.3333, 0.1688], ["N", 0.0, 0.5, 0.1826], ["N", 0.1667, 0.8333, 0.1826], ["N", 0.0, 0.0, 0.1826], ["N", 0.1667, 0.3333, 0.1826], ["N", 0.3333, 0.6667, 0.1826], ["N", 0.3333, 0.1667, 0.1826], ["N", 0.5, 0.5, 0.1826], ["N", 0.6667, 0.8333, 0.1826], ["N", 0.5, 0.0, 0.1826], ["N", 0.6667, 0.3333, 0.1826], ["N", 0.8333, 0.6667, 0.1826], ["N", 0.8333, 0.1667, 0.1826], ["Ga", 0.0, 0.5, 0.225], ["Ga", 0.1667, 0.8333, 0.225], ["Ga", 0.0, 0.0, 0.225], ["Ga", 0.1667, 0.3333, 0.225], ["Ga", 0.3333, 0.6667, 0.225], ["Ga", 0.3333, 0.1667, 0.225], ["Ga", 0.5, 0.5, 0.225], ["Ga", 0.6667, 0.8333, 0.225], ["Ga", 0.5, 0.0, 0.225], ["Ga", 0.6667, 0.3333, 0.225], ["Ga", 0.8333, 0.6667, 0.225], ["Ga", 0.8333, 0.1667, 0.225], ["N", 0.1667, 0.6667, 0.2389], ["N", 0.3333, 1.0, 0.2389], ["N", 0.1667, 0.1667, 0.2389], ["N", 0.3333, 0.5, 0.2389], ["N", 0.5, 0.8333, 0.2389], ["N", 0.5, 0.3333, 0.2389], ["N", 0.6667, 0.6667, 0.2389], ["N", 0.8333, 1.0, 0.2389], ["N", 0.6667, 0.1667, 0.2389], ["N", 0.8333, 0.5, 0.2389], ["N", 0.0, 0.8333, 0.2389], ["N", 1.0, 0.3333, 0.2389], ["H", 0.3333, 1.0, 0.261], ["H", 0.1667, 0.1667, 0.261], ["H", 0.3333, 0.5, 0.261], ["H", 0.5, 0.8333, 0.261], ["H", 0.6667, 0.6667, 0.261], ["H", 0.6667, 0.1667, 0.261], ["H", 0.8333, 0.5, 0.261], ["H", 0.0, 0.8333, 0.261], ["H", 1.0, 0.3333, 0.261], ["O", 0.2752, 0.4703, 0.7941], ["O", 0.756, 0.1298, 0.7542], ["N", 0.0321, 0.6452, 0.698], ["O", 0.1608, 0.8697, 0.9621], ["Mg", 0.0152, 0.614, 0.7862], ["O", 0.6133, 0.0262, 0.9129], ["N", 0.1543, 0.3433, 0.6471], ["N", 0.8586, 0.161, 0.9571], ["N", 0.1, 0.0525, 0.8173], ["O", 0.6939, 0.9793, 0.8023], ["O", 0.6316, 0.3158, 0.6459], ["Al", 0.6052, 0.514, 0.7208], ["Al", 0.9982, 0.8577, 0.821], ["N", 0.2155, 0.8037, 0.7477], ["Mg", 0.0386, 0.8775, 0.6683], ["Al", 0.402, 0.8883, 0.7321], ["O", 0.0148, 0.1704, 0.7331], ["Al", 0.2357, 0.5727, 0.8201], ["O", 0.0323, 0.127, 0.9085], ["Al", 0.262, 0.6607, 0.7579], ["N", 0.5807, 0.0577, 0.8597], ["O", 0.2521, 0.5769, 0.8576], ["O", 0.0271, 0.4656, 0.9584], ["Al", 0.8281, 0.5796, 0.8384], ["Al", 0.5015, 0.4083, 0.8317], ["Al", 0.6248, 0.6864, 0.8369], ["Mg", 0.3763, 0.3063, 0.937], ["Al", 0.0976, 0.3812, 0.7802], ["Al", 0.5771, 0.2244, 0.7161], ["Al", 0.0034, 0.4994, 0.7242], ["O", 0.5928, 0.6548, 0.7013], ["N", 0.0145, 0.2019, 0.7903], ["Al", 0.4744, 0.9046, 0.8837], ["Al", 0.5945, 0.4375, 0.8875], ["O", 0.6323, 0.8349, 0.8535], ["O", 0.4744, 0.0406, 0.7101], ["Mg", 0.5132, 0.8294, 0.7851], ["Al", 0.1635, 0.1884, 0.6591], ["N", 0.8845, 0.1766, 0.8461], ["O", 0.5792, 0.6857, 0.7939], ["Al", 0.1724, 0.676, 0.6683], ["Al", 0.8368, 0.0647, 0.7776], ["O", 0.2957, 0.6376, 0.6468], ["O", 0.4484, 0.4936, 0.7426], ["O", 0.8128, 0.769, 0.8158], ["O", 0.8632, 0.4494, 0.8542], ["O", 0.8294, 0.5415, 0.8021], ["Al", 0.8603, 0.3221, 0.8282], ["O", 0.8914, 0.4846, 0.7524], ["Al", 0.4386, 0.621, 0.7195], ["O", 0.7188, 0.2428, 0.6956], ["Al", 0.4941, 0.3414, 0.6635], ["O", 0.4102, 0.7545, 0.9079], ["Al", 0.4289, 0.2533, 0.768], ["Al", 0.5263, 0.1431, 0.8324], ["Al", 0.6701, 0.1839, 0.6601], ["N", 0.4961, 0.5063, 0.6497], ["O", 0.7401, 0.3686, 0.9599], ["Al", 0.8331, 0.0007, 0.6614], ["O", 0.0292, 0.8589, 0.9099], ["O", 0.7626, 0.5294, 0.9088], ["Al", 0.7219, 0.5131, 0.9461], ["O", 0.8582, 0.6759, 0.961], ["Al", 0.7079, 0.0129, 0.8406], ["Al", 0.8653, 0.3259, 0.9442], ["Al", 0.6685, 0.6552, 0.667], ["O", 0.1689, 0.2948, 0.8571], ["O", 0.1733, 0.9939, 0.8678], ["Al", 0.3128, 0.4526, 0.8721], ["Al", 0.7083, 0.0095, 0.9412], ["Al", 0.1094, 0.8174, 0.7192], ["N", 0.0061, 0.0234, 0.6492], ["Mg", 0.0016, 0.2633, 0.8844], ["O", 0.7177, 0.597, 0.7537], ["O", 0.7192, 0.5306, 0.6895], ["O", 0.3171, 0.632, 0.961], ["Al", 0.9247, 0.9808, 0.725], ["Al", 0.3626, 0.9597, 0.6777], ["Al", 0.0886, 0.0903, 0.7761], ["Al", 0.3219, 0.4999, 0.6601], ["N", 0.1368, 0.4764, 0.7456], ["O", 0.5797, 0.2759, 0.895], ["Al", 0.0442, 0.1827, 0.8298], ["Al", 0.8784, 0.564, 0.6723], ["O", 0.8162, 0.9975, 0.6988], ["Al", 0.4487, 0.7892, 0.9452], ["Al", 0.2318, 0.6489, 0.8902], ["Mg", 0.8339, 0.1719, 0.7159], ["Al", 0.1286, 0.0424, 0.9004], ["N", 0.824, 0.1658, 0.6486], ["O", 0.3543, 0.0204, 0.8156], ["O", 0.0897, 0.8139, 0.7962], ["N", 0.6853, 0.2378, 0.8098], ["Al", 0.4466, 0.5139, 0.7811], ["Al", 0.3219, 0.0179, 0.949], ["Al", 0.7589, 0.7477, 0.7779], ["Al", 0.2882, 0.1607, 0.7143], ["O", 0.4265, 0.4197, 0.8967], ["Al", 0.2605, 0.0854, 0.8364], ["O", 0.9921, 0.9864, 0.9611], ["Al", 0.7291, 0.4503, 0.7714], ["O", 0.1803, 0.8288, 0.6484], ["O", 0.3282, 0.2033, 0.6465], ["Al", 0.0243, 0.1522, 0.9462], ["N", 0.8556, 0.312, 0.905], ["O", 0.8466, 0.6855, 0.6494], ["N", 0.5967, 0.2758, 0.754], ["O", 0.4353, 0.5247, 0.8411], ["O", 0.3173, 0.796, 0.6916], ["N", 0.2532, 0.1412, 0.7542], ["O", 0.7004, 0.8267, 0.6488], ["O", 0.405, 0.1774, 0.9672], ["N", 0.4399, 0.7491, 0.7429], ["Al", 0.889, 0.4832, 0.8922], ["Al", 0.1416, 0.3424, 0.7166], ["Al", 0.2746, 0.8807, 0.7877], ["O", 0.981, 0.7402, 0.8505], ["O", 0.5014, 0.0328, 0.6504], ["O", 0.5549, 0.4766, 0.9584], ["O", 0.4289, 0.2336, 0.8443], ["N", 0.8818, 0.9302, 0.7638], ["N", 0.6589, 0.5378, 0.8525], ["O", 0.2756, 0.0996, 0.9217], ["N", 0.1858, 0.3126, 0.9576], ["N", 0.9856, 0.5033, 0.6494], ["Al", 0.1064, 0.8056, 0.8797], ["O", 0.1984, 0.4786, 0.9064], ["Al", 0.1869, 0.4711, 0.9446], ["O", 0.2935, 0.5027, 0.6976], ["N", 0.5008, 0.3935, 0.7933], ["Al", 0.9885, 0.3416, 0.6598], ["O", 0.9963, 0.3546, 0.6989], ["O", 0.2309, 0.9921, 0.6944], ["Al", 0.998, 0.8357, 0.9471], ["O", 0.2843, 0.8318, 0.8782], ["N", 0.626, 0.8438, 0.9577], ["O", 0.038, 0.4551, 0.8092], ["O", 0.4682, 0.9836, 0.7693], ["Al", 0.6692, 0.1859, 0.8918], ["O", 0.4269, 0.9369, 0.9589], ["N", 0.4745, 0.3023, 0.7026], ["O", 0.983, 0.8699, 0.711], ["N", 0.2887, 0.7213, 0.7968], ["O", 0.1944, 0.2292, 0.696], ["Al", 0.6312, 0.1479, 0.7746], ["O", 0.0599, 0.6308, 0.8956]]}, "structure_after_r2scan": {"lattice_angstrom": [[9.567, 5.524, 0.0], [-9.567, 5.524, 0.0], [0.0, 0.0, 46.171]], "sites_fractional": [["Ga", 0.9943, 0.5053, 0.6085], ["Ga", 0.1665, 0.8359, 0.6078], ["Ga", 0.9995, 0.0064, 0.6085], ["Ga", 0.1614, 0.3395, 0.606], ["Ga", 0.3261, 0.668, 0.607], ["Ga", 0.3308, 0.174, 0.6065], ["Ga", 0.4976, 0.5042, 0.608], ["Ga", 0.6665, 0.8334, 0.6086], ["Ga", 0.4961, 0.0051, 0.6093], ["Ga", 0.6616, 0.3379, 0.6058], ["Ga", 0.8346, 0.6736, 0.6078], ["Ga", 0.831, 0.1694, 0.6072], ["N", 0.1624, 0.6697, 0.5931], ["N", 0.332, 0.0053, 0.5946], ["N", 0.1642, 0.1717, 0.5929], ["N", 0.3326, 0.5052, 0.593], ["N", 0.4986, 0.8377, 0.5961], ["N", 0.4968, 0.3383, 0.5928], ["N", 0.6663, 0.6693, 0.5939], ["N", 0.8299, 0.0013, 0.5938], ["N", 0.6621, 0.1689, 0.594], ["N", 0.8286, 0.5049, 0.5937], ["N", 0.0011, 0.839, 0.5943], ["N", 0.994, 0.338, 0.5928], ["Ga", 0.1657, 0.6666, 0.5513], ["Ga", 0.3333, 0.0005, 0.5518], ["Ga", 0.166, 0.167, 0.5512], ["Ga", 0.3335, 0.5005, 0.5513], ["Ga", 0.5003, 0.8342, 0.5524], ["Ga", 0.4995, 0.3343, 0.551], ["Ga", 0.6667, 0.6668, 0.5517], ["Ga", 0.8332, 0.0001, 0.5517], ["Ga", 0.6661, 0.1666, 0.5516], ["Ga", 0.8334, 0.501, 0.5515], ["Ga", 0.0003, 0.8342, 0.5519], ["Ga", 0.9992, 0.3341, 0.5512], ["N", 0.0, 0.5, 0.5376], ["N", 0.1667, 0.8333, 0.5376], ["N", 0.0, 0.0, 0.5376], ["N", 0.1667, 0.3333, 0.5376], ["N", 0.3333, 0.6667, 0.5376], ["N", 0.3333, 0.1667, 0.5376], ["N", 0.5, 0.5, 0.5376], ["N", 0.6667, 0.8333, 0.5376], ["N", 0.5, 0.0, 0.5376], ["N", 0.6667, 0.3333, 0.5376], ["N", 0.8333, 0.6667, 0.5376], ["N", 0.8333, 0.1667, 0.5376], ["Ga", 0.0, 0.5, 0.4952], ["Ga", 0.1667, 0.8333, 0.4952], ["Ga", 0.0, 0.0, 0.4952], ["Ga", 0.1667, 0.3333, 0.4952], ["Ga", 0.3333, 0.6667, 0.4952], ["Ga", 0.3333, 0.1667, 0.4952], ["Ga", 0.5, 0.5, 0.4952], ["Ga", 0.6667, 0.8333, 0.4952], ["Ga", 0.5, 0.0, 0.4952], ["Ga", 0.6667, 0.3333, 0.4952], ["Ga", 0.8333, 0.6667, 0.4952], ["Ga", 0.8333, 0.1667, 0.4952], ["N", 0.1667, 0.6667, 0.4813], ["N", 0.3333, 1.0, 0.4813], ["N", 0.1667, 0.1667, 0.4813], ["N", 0.3333, 0.5, 0.4813], ["N", 0.5, 0.8333, 0.4813], ["N", 0.5, 0.3333, 0.4813], ["N", 0.6667, 0.6667, 0.4813], ["N", 0.8333, 1.0, 0.4813], ["N", 0.6667, 0.1667, 0.4813], ["N", 0.8333, 0.5, 0.4813], ["N", 0.0, 0.8333, 0.4813], ["N", 1.0, 0.3333, 0.4813], ["Ga", 0.1667, 0.6667, 0.4389], ["Ga", 0.3333, 1.0, 0.4389], ["Ga", 0.1667, 0.1667, 0.4389], ["Ga", 0.3333, 0.5, 0.4389], ["Ga", 0.5, 0.8333, 0.4389], ["Ga", 0.5, 0.3333, 0.4389], ["Ga", 0.6667, 0.6667, 0.4389], ["Ga", 0.8333, 1.0, 0.4389], ["Ga", 0.6667, 0.1667, 0.4389], ["Ga", 0.8333, 0.5, 0.4389], ["Ga", 0.0, 0.8333, 0.4389], ["Ga", 1.0, 0.3333, 0.4389], ["N", 0.0, 0.5, 0.4251], ["N", 0.1667, 0.8333, 0.4251], ["N", 0.0, 0.0, 0.4251], ["N", 0.1667, 0.3333, 0.4251], ["N", 0.3333, 0.6667, 0.4251], ["N", 0.3333, 0.1667, 0.4251], ["N", 0.5, 0.5, 0.4251], ["N", 0.6667, 0.8333, 0.4251], ["N", 0.5, 0.0, 0.4251], ["N", 0.6667, 0.3333, 0.4251], ["N", 0.8333, 0.6667, 0.4251], ["N", 0.8333, 0.1667, 0.4251], ["Ga", 0.0, 0.5, 0.3827], ["Ga", 0.1667, 0.8333, 0.3827], ["Ga", 0.0, 0.0, 0.3827], ["Ga", 0.1667, 0.3333, 0.3827], ["Ga", 0.3333, 0.6667, 0.3827], ["Ga", 0.3333, 0.1667, 0.3827], ["Ga", 0.5, 0.5, 0.3827], ["Ga", 0.6667, 0.8333, 0.3827], ["Ga", 0.5, 0.0, 0.3827], ["Ga", 0.6667, 0.3333, 0.3827], ["Ga", 0.8333, 0.6667, 0.3827], ["Ga", 0.8333, 0.1667, 0.3827], ["N", 0.1667, 0.6667, 0.3688], ["N", 0.3333, 1.0, 0.3688], ["N", 0.1667, 0.1667, 0.3688], ["N", 0.3333, 0.5, 0.3688], ["N", 0.5, 0.8333, 0.3688], ["N", 0.5, 0.3333, 0.3688], ["N", 0.6667, 0.6667, 0.3688], ["N", 0.8333, 1.0, 0.3688], ["N", 0.6667, 0.1667, 0.3688], ["N", 0.8333, 0.5, 0.3688], ["N", 0.0, 0.8333, 0.3688], ["N", 1.0, 0.3333, 0.3688], ["H", 0.3333, 1.0, 0.3467], ["H", 0.1667, 0.1667, 0.3467], ["H", 0.3333, 0.5, 0.3467], ["H", 0.5, 0.8333, 0.3467], ["H", 0.6667, 0.6667, 0.3467], ["H", 0.6667, 0.1667, 0.3467], ["H", 0.8333, 0.5, 0.3467], ["H", 0.0, 0.8333, 0.3467], ["H", 1.0, 0.3333, 0.3467], ["Ga", 0.0052, 0.4938, 0.9992], ["Ga", 0.1689, 0.8325, 0.0016], ["Ga", 0.0009, 0.9955, 0.0025], ["Ga", 0.1747, 0.3266, 0.9988], ["Ga", 0.3338, 0.6582, 0.0013], ["Ga", 0.3444, 0.1682, 0.0035], ["Ga", 0.5116, 0.4969, 0.9976], ["Ga", 0.6633, 0.831, 0.9966], ["Ga", 0.4925, 0.9888, 0.9985], ["Ga", 0.6706, 0.3292, 0.9991], ["Ga", 0.8374, 0.6654, 0.0022], ["Ga", 0.8389, 0.1605, 0.9993], ["N", 0.1673, 0.663, 0.0132], ["N", 0.3349, 0.9948, 0.0155], ["N", 0.1709, 0.1611, 0.0146], ["N", 0.3415, 0.4944, 0.0131], ["N", 0.497, 0.8276, 0.014], ["N", 0.5117, 0.3369, 0.0154], ["N", 0.6699, 0.668, 0.0127], ["N", 0.8322, 0.9934, 0.014], ["N", 0.6659, 0.1583, 0.0114], ["N", 0.8396, 0.4976, 0.0138], ["N", 0.0021, 0.8303, 0.0152], ["N", 0.0051, 0.3285, 0.0139], ["Ga", 0.1664, 0.6658, 0.0561], ["Ga", 0.3341, 0.9992, 0.057], ["Ga", 0.1671, 0.1667, 0.0566], ["Ga", 0.3349, 0.4986, 0.0557], ["Ga", 0.5001, 0.8332, 0.0559], ["Ga", 0.5025, 0.3354, 0.0567], ["Ga", 0.666, 0.6672, 0.0554], ["Ga", 0.832, 0.9987, 0.056], ["Ga", 0.666, 0.1652, 0.0551], ["Ga", 0.8343, 0.4993, 0.0561], ["Ga", 0.0002, 0.8331, 0.0571], ["Ga", 0.0007, 0.3325, 0.0559], ["N", 0.0, 0.5, 0.0701], ["N", 0.1667, 0.8333, 0.0701], ["N", 0.0, 0.0, 0.0701], ["N", 0.1667, 0.3333, 0.0701], ["N", 0.3333, 0.6667, 0.0701], ["N", 0.3333, 0.1667, 0.0701], ["N", 0.5, 0.5, 0.0701], ["N", 0.6667, 0.8333, 0.0701], ["N", 0.5, 0.0, 0.0701], ["N", 0.6667, 0.3333, 0.0701], ["N", 0.8333, 0.6667, 0.0701], ["N", 0.8333, 0.1667, 0.0701], ["Ga", 0.0, 0.5, 0.1125], ["Ga", 0.1667, 0.8333, 0.1125], ["Ga", 0.0, 0.0, 0.1125], ["Ga", 0.1667, 0.3333, 0.1125], ["Ga", 0.3333, 0.6667, 0.1125], ["Ga", 0.3333, 0.1667, 0.1125], ["Ga", 0.5, 0.5, 0.1125], ["Ga", 0.6667, 0.8333, 0.1125], ["Ga", 0.5, 0.0, 0.1125], ["Ga", 0.6667, 0.3333, 0.1125], ["Ga", 0.8333, 0.6667, 0.1125], ["Ga", 0.8333, 0.1667, 0.1125], ["N", 0.1667, 0.6667, 0.1264], ["N", 0.3333, 1.0, 0.1264], ["N", 0.1667, 0.1667, 0.1264], ["N", 0.3333, 0.5, 0.1264], ["N", 0.5, 0.8333, 0.1264], ["N", 0.5, 0.3333, 0.1264], ["N", 0.6667, 0.6667, 0.1264], ["N", 0.8333, 1.0, 0.1264], ["N", 0.6667, 0.1667, 0.1264], ["N", 0.8333, 0.5, 0.1264], ["N", 0.0, 0.8333, 0.1264], ["N", 1.0, 0.3333, 0.1264], ["Ga", 0.1667, 0.6667, 0.1688], ["Ga", 0.3333, 1.0, 0.1688], ["Ga", 0.1667, 0.1667, 0.1688], ["Ga", 0.3333, 0.5, 0.1688], ["Ga", 0.5, 0.8333, 0.1688], ["Ga", 0.5, 0.3333, 0.1688], ["Ga", 0.6667, 0.6667, 0.1688], ["Ga", 0.8333, 1.0, 0.1688], ["Ga", 0.6667, 0.1667, 0.1688], ["Ga", 0.8333, 0.5, 0.1688], ["Ga", 0.0, 0.8333, 0.1688], ["Ga", 1.0, 0.3333, 0.1688], ["N", 0.0, 0.5, 0.1826], ["N", 0.1667, 0.8333, 0.1826], ["N", 0.0, 0.0, 0.1826], ["N", 0.1667, 0.3333, 0.1826], ["N", 0.3333, 0.6667, 0.1826], ["N", 0.3333, 0.1667, 0.1826], ["N", 0.5, 0.5, 0.1826], ["N", 0.6667, 0.8333, 0.1826], ["N", 0.5, 0.0, 0.1826], ["N", 0.6667, 0.3333, 0.1826], ["N", 0.8333, 0.6667, 0.1826], ["N", 0.8333, 0.1667, 0.1826], ["Ga", 0.0, 0.5, 0.225], ["Ga", 0.1667, 0.8333, 0.225], ["Ga", 0.0, 0.0, 0.225], ["Ga", 0.1667, 0.3333, 0.225], ["Ga", 0.3333, 0.6667, 0.225], ["Ga", 0.3333, 0.1667, 0.225], ["Ga", 0.5, 0.5, 0.225], ["Ga", 0.6667, 0.8333, 0.225], ["Ga", 0.5, 0.0, 0.225], ["Ga", 0.6667, 0.3333, 0.225], ["Ga", 0.8333, 0.6667, 0.225], ["Ga", 0.8333, 0.1667, 0.225], ["N", 0.1667, 0.6667, 0.2389], ["N", 0.3333, 1.0, 0.2389], ["N", 0.1667, 0.1667, 0.2389], ["N", 0.3333, 0.5, 0.2389], ["N", 0.5, 0.8333, 0.2389], ["N", 0.5, 0.3333, 0.2389], ["N", 0.6667, 0.6667, 0.2389], ["N", 0.8333, 1.0, 0.2389], ["N", 0.6667, 0.1667, 0.2389], ["N", 0.8333, 0.5, 0.2389], ["N", 0.0, 0.8333, 0.2389], ["N", 1.0, 0.3333, 0.2389], ["H", 0.3333, 1.0, 0.261], ["H", 0.1667, 0.1667, 0.261], ["H", 0.3333, 0.5, 0.261], ["H", 0.5, 0.8333, 0.261], ["H", 0.6667, 0.6667, 0.261], ["H", 0.6667, 0.1667, 0.261], ["H", 0.8333, 0.5, 0.261], ["H", 0.0, 0.8333, 0.261], ["H", 1.0, 0.3333, 0.261], ["O", 0.2658, 0.4716, 0.7943], ["O", 0.7531, 0.1329, 0.7551], ["N", 0.031, 0.6488, 0.6979], ["O", 0.1596, 0.8704, 0.962], ["Mg", 0.01, 0.6166, 0.7871], ["O", 0.6204, 0.0208, 0.9121], ["N", 0.154, 0.3472, 0.6471], ["N", 0.8609, 0.163, 0.9573], ["N", 0.0913, 0.0516, 0.818], ["O", 0.6883, 0.9742, 0.8028], ["O", 0.6322, 0.3196, 0.6463], ["Al", 0.5963, 0.5138, 0.7209], ["Al", 0.9892, 0.8574, 0.8212], ["N", 0.2123, 0.8068, 0.748], ["Mg", 0.0428, 0.8851, 0.6689], ["Al", 0.3989, 0.8909, 0.7329], ["O", 0.0111, 0.171, 0.7326], ["Al", 0.2264, 0.5721, 0.8202], ["O", 0.0225, 0.1213, 0.9088], ["Al", 0.2569, 0.6628, 0.7586], ["N", 0.5703, 0.0611, 0.8604], ["O", 0.2318, 0.5649, 0.8576], ["O", 0.0277, 0.4663, 0.9587], ["Al", 0.8159, 0.5811, 0.8383], ["Al", 0.4876, 0.4079, 0.8326], ["Al", 0.6049, 0.6839, 0.8378], ["Mg", 0.376, 0.3052, 0.936], ["Al", 0.0891, 0.3803, 0.7802], ["Al", 0.5747, 0.2273, 0.7172], ["Al", 0.0028, 0.5034, 0.7241], ["O", 0.5864, 0.6562, 0.7012], ["N", 0.0089, 0.2009, 0.7904], ["Al", 0.4771, 0.8864, 0.8785], ["Al", 0.5859, 0.4347, 0.8879], ["O", 0.5952, 0.8334, 0.8543], ["O", 0.472, 0.0435, 0.7107], ["Mg", 0.5057, 0.8292, 0.7857], ["Al", 0.1645, 0.1933, 0.6595], ["N", 0.877, 0.1766, 0.8462], ["O", 0.5675, 0.6817, 0.7949], ["Al", 0.1719, 0.6799, 0.6684], ["Al", 0.8308, 0.0631, 0.7782], ["O", 0.296, 0.6417, 0.6467], ["O", 0.4402, 0.4945, 0.7424], ["O", 0.8017, 0.7701, 0.8172], ["O", 0.8518, 0.4502, 0.8541], ["O", 0.8207, 0.544, 0.8018], ["Al", 0.8531, 0.3233, 0.8287], ["O", 0.8899, 0.491, 0.7518], ["Al", 0.433, 0.6238, 0.7198], ["O", 0.7168, 0.2459, 0.6965], ["Al", 0.4942, 0.345, 0.664], ["O", 0.4058, 0.7511, 0.9069], ["Al", 0.4213, 0.2465, 0.7701], ["Al", 0.5183, 0.1464, 0.833], ["Al", 0.6699, 0.1877, 0.661], ["N", 0.4953, 0.5092, 0.6497], ["O", 0.7414, 0.3708, 0.9603], ["Al", 0.8319, 0.0033, 0.6619], ["O", 0.0251, 0.8565, 0.9096], ["O", 0.7574, 0.53, 0.9084], ["Al", 0.7204, 0.5131, 0.9456], ["O", 0.8575, 0.6761, 0.961], ["Al", 0.6975, 0.0235, 0.8398], ["Al", 0.8652, 0.3271, 0.9439], ["Al", 0.6671, 0.6578, 0.6675], ["O", 0.1592, 0.2867, 0.8584], ["O", 0.1705, 0.9913, 0.8679], ["Al", 0.2997, 0.4479, 0.8731], ["Al", 0.7162, 0.0091, 0.9403], ["Al", 0.1051, 0.8184, 0.7198], ["N", 0.0061, 0.0282, 0.6494], ["Mg", 0.9898, 0.2572, 0.8843], ["O", 0.7077, 0.5974, 0.7539], ["O", 0.717, 0.536, 0.6898], ["O", 0.3194, 0.6366, 0.9606], ["Al", 0.9203, 0.9813, 0.7255], ["Al", 0.3628, 0.964, 0.6784], ["Al", 0.084, 0.0887, 0.7767], ["Al", 0.3216, 0.5044, 0.6604], ["N", 0.1327, 0.4781, 0.7457], ["O", 0.5703, 0.2744, 0.8985], ["Al", 0.0361, 0.182, 0.8301], ["Al", 0.8766, 0.5682, 0.6726], ["O", 0.8116, 0.998, 0.6991], ["Al", 0.451, 0.7937, 0.9435], ["Al", 0.2247, 0.6464, 0.8897], ["Mg", 0.8323, 0.1738, 0.7167], ["Al", 0.1216, 0.0395, 0.8998], ["N", 0.8237, 0.1694, 0.649], ["O", 0.3487, 0.0298, 0.8144], ["O", 0.0821, 0.8161, 0.7962], ["N", 0.6782, 0.2325, 0.8109], ["Al", 0.4346, 0.5107, 0.7809], ["Al", 0.3201, 0.0182, 0.9481], ["Al", 0.7491, 0.7469, 0.779], ["Al", 0.2858, 0.1637, 0.7149], ["O", 0.4191, 0.4188, 0.8974], ["Al", 0.2532, 0.0878, 0.8367], ["O", 0.9911, 0.9864, 0.9614], ["Al", 0.7297, 0.4564, 0.7701], ["O", 0.1784, 0.8309, 0.6482], ["O", 0.3286, 0.2086, 0.6465], ["Al", 0.0255, 0.1532, 0.9462], ["N", 0.8485, 0.3114, 0.905], ["O", 0.8436, 0.6867, 0.6491], ["N", 0.5928, 0.279, 0.7551], ["O", 0.4224, 0.525, 0.8425], ["O", 0.3159, 0.7995, 0.6915], ["N", 0.2483, 0.1385, 0.7546], ["O", 0.7004, 0.8299, 0.6488], ["O", 0.4043, 0.1769, 0.9667], ["N", 0.4353, 0.7509, 0.7435], ["Al", 0.8826, 0.483, 0.8918], ["Al", 0.1388, 0.3446, 0.717], ["Al", 0.2675, 0.8837, 0.7877], ["O", 0.9728, 0.739, 0.8504], ["O", 0.5012, 0.0373, 0.6507], ["O", 0.5549, 0.4765, 0.9589], ["O", 0.4213, 0.2352, 0.8461], ["N", 0.875, 0.9288, 0.7641], ["N", 0.6468, 0.5385, 0.853], ["O", 0.2656, 0.098, 0.9222], ["N", 0.186, 0.3142, 0.9578], ["N", 0.9853, 0.5076, 0.6495], ["Al", 0.1037, 0.8032, 0.8786], ["O", 0.1963, 0.4784, 0.9067], ["Al", 0.1885, 0.474, 0.9446], ["O", 0.2887, 0.507, 0.6975], ["N", 0.4807, 0.3875, 0.7945], ["Al", 0.9887, 0.3464, 0.6601], ["O", 0.9945, 0.3577, 0.6989], ["O", 0.2306, 0.9977, 0.694], ["Al", 0.9969, 0.8359, 0.9466], ["O", 0.2794, 0.8229, 0.8754], ["N", 0.6269, 0.8453, 0.9576], ["O", 0.0276, 0.4534, 0.8091], ["O", 0.4645, 0.9852, 0.7697], ["Al", 0.6566, 0.1807, 0.8932], ["O", 0.4256, 0.9381, 0.9584], ["N", 0.4734, 0.3062, 0.7031], ["O", 0.9819, 0.8735, 0.711], ["N", 0.2808, 0.7236, 0.7976], ["O", 0.1957, 0.2354, 0.6962], ["Al", 0.6265, 0.1496, 0.7752], ["O", 0.0541, 0.6297, 0.8959]]}, "definitions": "The barrier for holes is the channel's valence edge less the insulator's, and that for electrons is the insulator's conduction edge less the channel's. By our own rule, the glass's valence edge passes over one filled level for every 20 anions, which in oxides usually puts it 0.2 to 0.7 eV under the highest, and with nitrogen can put it further. Its conduction edge passes over up to as many empty levels that are spread over fewer than ten atoms.", "run_times": ["r²SCAN and HSE06 on the channel's crystal (4 atoms): 11 s on 16 vCPUs (Intel Xeon).", "melt, quench and vibrations of the glass with PET-MAD, 6 runs (131 atoms): 2,316 to 3,597 s each on 4 vCPUs (AMD EPYC).", "r²SCAN relaxation of the glass in the DFT code, 6 runs (131 atoms): 83 to 249 s each on 16 vCPUs (AMD EPYC, Intel Xeon).", "levels of the glass in the DFT code, once with HSE06 and twice with dielectric-dependent PBE0, 6 runs (131 atoms): 194 to 344 s each on 16 vCPUs (AMD EPYC, Intel Xeon).", "melt and quench of the insulator on the channel with PET-MAD, 10 runs (314 atoms): 769 to 3,253 s each on 16 vCPUs (AMD EPYC, Intel Xeon).", "r²SCAN relaxation of the stack in the DFT code, 10 runs (404 atoms): 302 to 786 s each on 16 vCPUs (AMD EPYC, Intel Xeon)."]}